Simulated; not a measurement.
{"formula": "C6H4Cl2N2NiS", "space_group": "Pmma", "property": "electric field gradients and quadrupole couplings", "method": {"name": "r²SCAN+rVV10", "program": "our DFT code", "known_error": "In our tests on 74 crystals, none a known magnet or with a U, 83 quadrupole couplings lay typically 10% from the measured ones, but small ones can be far off, and in four salts with nearly degenerate d orbitals Fe's Mössbauer splittings were mostly 1.6 to 3 times too large."}, "notes": ["The gradients are for atoms at rest. Vzz is the tensor's principal value of largest size. A coupling is the size of eQVzz/h, for the isotope's tabulated quadrupole moment Q (Stone, IAEA, INDC(NDS)-0833, 2021). A site's number counts its element's sites in the structure's order.", "The gradient at Ni is less sure than the known error says. In our repeats of gradients over 0.3 × 10²¹ V/m² that passed our other checks, our DFT code's and VASP's sizes differed by over a quarter at 17 of 48 sites of Ni and 12 of 44 of Ir, against 4% of all others.", "The gradients are those of the magnetic state, whose order, uneven filling of the orbitals or slight distortion can give a site a gradient or an asymmetry that the structure's symmetry forbids. Where it makes a site's atoms differ, the largest is given. An NQR line leaves out the hyperfine field of that order, which would split it.", "Our tests had no ²H, and no ¹⁴N in a molecule. Where water or a CH₃, NH₃ or NH₄ group turns, a measured coupling is an average, and can be far smaller.", "The remaining notes are on the crystal's structure and ground state.", "Without a U, the gap in r²SCAN+rVV10 of a compound with moments on an open d shell can be several times too narrow.", "r²SCAN+rVV10 can choose the wrong magnetic order, or give one to a crystal that really has none."], "structure": {"cell": {"a": 12.598, "b": 3.53, "c": 8.707}, "sites": [["Ni", "2a", 0, 0, 0], ["C", "4i", 0.1361, 0, 0.3741], ["C", "4i", 0.1929, 0, 0.2347], ["C", "4i", 0.1937, 0, 0.5074], ["N", "4i", 0.1527, 0, 0.0908], ["H", "4i", 0.0505, 0, 0.3731], ["H", "4i", 0.1525, 0, 0.6166], ["S", "2e", 0.25, 0, 0.9691], ["Cl", "4j", 0.0516, 0.5, 0.8269]], "relaxed_in": "r²SCAN+rVV10", "starting_structure": "a measured one from the Crystallography Open Database"}, "values": {"sites": {"Ni": {"Vzz_1e21_V_per_m2": -3.37, "asymmetry": 0.06, "isotope": "61Ni", "quadrupole_coupling_size_MHz": 13.2, "highest_NQR_line_MHz": 6.6}, "C1": {"Vzz_1e21_V_per_m2": 2.5, "asymmetry": 0.58}, "C2": {"Vzz_1e21_V_per_m2": -2.58, "asymmetry": 0.39}, "C3": {"Vzz_1e21_V_per_m2": 3.37, "asymmetry": 0.13}, "N": {"Vzz_1e21_V_per_m2": -4.92, "asymmetry": 0.79, "isotope": "14N", "quadrupole_coupling_size_MHz": 2.43, "highest_NQR_line_MHz": 2.3}, "H1": {"Vzz_1e21_V_per_m2": 2.92, "asymmetry": 0.08, "isotope": "2H", "quadrupole_coupling_size_MHz": 0.202, "highest_NQR_line_MHz": 0.155}, "H2": {"Vzz_1e21_V_per_m2": 2.84, "asymmetry": 0.07, "isotope": "2H", "quadrupole_coupling_size_MHz": 0.196, "highest_NQR_line_MHz": 0.151}, "S": {"Vzz_1e21_V_per_m2": 20.7, "asymmetry": 0.23, "isotope": "33S", "quadrupole_coupling_size_MHz": 34.8, "highest_NQR_line_MHz": 17.5}, "Cl": {"Vzz_1e21_V_per_m2": -9.39, "asymmetry": 0.48, "Vzz_axis": "at 87° to its shortest bond (to Ni)", "isotope": "35Cl", "quadrupole_coupling_size_MHz": 18.5, "highest_NQR_line_MHz": 9.63}}}, "ground_state": {"method": "r²SCAN+rVV10", "program": "our DFT code", "energy_above_hull_meV_per_atom": 249, "magnetic_order": "antiferromagnetic"}, "notes_on_the_results": {"notes": ["By Löwdin's projections, Cl's p orbital along the axis of Vzz holds 1.95 electrons, and the two across it 1.83 each on average. These counts move charge from anions to cations, so they compare only between sites with like neighbours, and to about 0.03 electron. In our tests an imbalance of under 0.2 electron followed the gradient poorly."]}, "run_times": {"this_property": ["Our DFT code, r²SCAN+rVV10 single point with electric field gradients (32 atoms, 96 k-points, spin-polarised): 35 s on 16 vCPUs (AMD EPYC).", "Our DFT code, r²SCAN+rVV10 single point (32 atoms, 96 k-points, spin-polarised): 43 s on 16 vCPUs (AMD EPYC).", "Together these used 21 vCPU-minutes."]}}